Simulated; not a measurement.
{"formula": "In4Te3Se", "space_group": "P2/c", "property": "Bader charges", "method": {"name": "r²SCAN+rVV10, with Bader's analysis of the density", "program": "our DFT code", "known_error": "In our tests on over 100 crystals, our DFT code's and VASP's mean charges of an element differed by 0.01 e in the median, and by about 0.3 e at most, in perchlorates, where our DFT code's match a calculation with all the electrons."}, "notes": ["A Bader charge is not an oxidation state: in a salt it's usually smaller, and in an alloy it also counts how the atoms share the space.", "Our own script averages the atoms' charges, and gives any maximum of the density on a bond between two like atoms of a non-metal or metalloid to those atoms.", "Electrons between the atoms, as in an electride, count as an atom's unless the density has a maximum there.", "The values leave out spin–orbit coupling."], "structure": {"cell": {"a": 7.467, "b": 8.645, "c": 7.48, "beta": 109.75}, "sites": [["In", "4g", 0.2539, 0.1325, 0.0078], ["In", "4g", 0.2627, 0.3811, 0.497], ["Te", "2e", 0, 0.1256, 0.25], ["Te", "2e", 0, 0.6235, 0.25], ["Te", "2f", 0.5, 0.8735, 0.25], ["Se", "2f", 0.5, 0.3775, 0.25]], "relaxed_in": "r²SCAN+rVV10", "starting_structure": "a calculated one from the Alexandria database"}, "values": {"mean_charges_e": {"In": 0.72, "Te": -0.66, "Se": -0.9}, "mean_basin_volumes_Å3": {"In": 22.4, "Te": 35.8, "Se": 30.3}}, "ground_state": {"method": "r²SCAN+rVV10", "program": "our DFT code", "energy_above_hull_meV_per_atom": 68, "magnetic_order": "none"}, "run_times": {"this_property": ["Our DFT code, r²SCAN+rVV10 single point with Bader charges (16 atoms, 192 k-points): 70 s on 16 vCPUs (Intel Xeon)."]}}